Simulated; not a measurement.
{"formula": "InS", "space_group": "C2/m", "property": "electric field gradients and quadrupole couplings", "method": {"name": "r²SCAN+rVV10", "program": "dft", "known_error": "In our tests on 74 crystals, 83 quadrupole couplings of various elements lay typically 10% from the measured ones, and within 25% four times in five, though small ones can be far off."}, "notes": ["The gradients are for atoms at rest. Vzz is the tensor's principal value of largest size. A coupling is the size of eQVzz/h, for the isotope's tabulated quadrupole moment Q (Stone, IAEA, INDC(NDS)-0833, 2021).", "Spin–orbit coupling is left out, which can move the gradients at and beside In. In our tests it moved some heavy elements' by next to nothing, and Bi's in Bi₂Se₃ by over half.", "The remaining notes are on the crystal's structure and ground state.", "The gap in r²SCAN+rVV10 is typically 20 to 30% too narrow, by our tests."], "structure": {"cell": {"a": 11.594, "b": 3.958, "c": 4.374, "beta": 110.69}, "sites": [["In", "4i", 0.1166, 0, 0.4802], ["S", "4i", 0.3429, 0, 0.8473]], "relaxed_in": "r²SCAN+rVV10", "starting_structure": "a calculated one from the Alexandria database"}, "values": {"sites": {"In": {"Vzz_1e21_V_per_m2": -17.3, "asymmetry": 0.29, "Vzz_axis": "along a (towards a neighbouring In)", "isotope": "115In", "quadrupole_coupling_size_MHz": 323, "highest_NQR_line_MHz": 53.4}, "S": {"Vzz_1e21_V_per_m2": -3.13, "asymmetry": 0.38, "isotope": "33S", "quadrupole_coupling_size_MHz": 5.25, "highest_NQR_line_MHz": 2.69}}}, "ground_state": {"method": "r²SCAN+rVV10", "program": "dft", "energy_above_hull_meV_per_atom": 11, "magnetic_order": "none"}, "notes_on_the_results": {"notes": ["By Löwdin's projections, In's p orbital along the axis of Vzz holds 0.67 electrons, and the two across it 0.45 each on average. These counts move charge from anions to cations, so they compare only between sites with like neighbours, and to about 0.03 electron. In our tests such counts followed large changes of a gradient, but not always those of about 10%.", "The remaining notes are on the crystal's structure and ground state.", "The crystal lies 11 meV per atom above another structure of this formula, a measured one (COD 1540925) in space group Pnnm."]}, "run_times": {"this_property": ["r²SCAN+rVV10 single point with electric field gradients (4 atoms, 392 k-points): 9 s on 4 vCPUs (AMD EPYC).", "r²SCAN+rVV10 single point (4 atoms, 392 k-points): 10 s on 4 vCPUs (AMD EPYC).", "Together these used 76 vCPU-seconds."]}}